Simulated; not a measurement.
{"formula": "LaY2Pd", "space_group": "Pnma", "property": "plasma frequency and Fermi velocity", "method": {"name": "r²SCAN", "program": "The DFT code and BoltzTraP2 26.3.1", "known_error": "In our tests on 28 metals, its plasma frequencies missed the measured ones by 13% in the median and were mostly too high, most of all in the magnets Fe and FeSn, at 1.7 and 2.6 times the measured."}, "notes": ["BoltzTraP2 interpolated the bands from 1400 irreducible k-points. The sums over the Fermi surface are at 300 K, without spin–orbit coupling. The plasma frequency is Drude's, unscreened. All electrons are taken to have one mean free path λ, which isn't calculated. Correlations that make electrons heavier are left out.", "These are the figures of the magnetic order that is given, and can change much with that order."], "caution": "The crystal's structure or ground state is in some doubt; see the notes after the results.", "structure": {"cell": {"a": 7.18, "b": 10.163, "c": 6.563}, "sites": [["La", "4c", 0.0341, 0.25, 0.137], ["Y", "8d", 0.1718, 0.0642, 0.6749], ["Pd", "4c", 0.3839, 0.25, 0.9275]], "relaxed_in": "r²SCAN", "starting_structure": "a calculated one from the Alexandria database"}, "values": {"plasma_frequency_eV": 1.47, "rms_fermi_velocity_1e5_m_per_s": 1.95, "resistivity_times_mean_free_path_1e-16_ohm_m2": 48.2, "lowest_plasma_frequency_eV": 1.28, "highest_plasma_frequency_eV": 1.65, "resistivity_times_mean_free_path_along_best_axis_1e-16_ohm_m2": 39.5, "resistivity_times_mean_free_path_along_worst_axis_1e-16_ohm_m2": 60.9, "spin_polarisation_of_current_percent": 6}, "ground_state": {"method": "r²SCAN", "program": "dft", "energy_above_hull_meV_per_atom": 12, "magnetic_order": "ferromagnetic", "kind_of_order_is_decided_in_this_method": false}, "notes_on_the_results": {"notes": ["The plasma frequency is 1.65 eV along b, 1.45 along c and 1.28 along a, with a root mean square of 1.47.", "The resistivity times λ is 39.5 × 10⁻¹⁶ Ω m² along b, 48.7 along c and 60.9 along a, with a harmonic mean of 48.2.", "The mean plasma frequency is 1.07 eV for the majority spin and 1.01 eV for the minority spin, which add in squares. In these sums the two spins have 0.42 and 0.23 states per eV and atom, with root-mean-square velocities of 1.76 and 2.26 × 10⁵ m/s. With one relaxation time, the current's spin polarisation is 6%, in favour of the majority spin.", "The remaining notes are on the crystal's structure and ground state.", "DFT often gives a metal weak moments that the real one lacks, so this one's may not be real."]}, "run_times": {"this_property": ["r²SCAN single point with band energies, 13 runs (16 atoms, 200 k-points, spin-polarised): from 79 s (bands at 42 k-points) to 2.4 min (bands at 320 k-points) on 16 vCPUs (AMD EPYC), summing to 26 min.", "BoltzTraP2, band interpolation and Boltzmann transport, 5 runs (16 atoms): from 6 s (22 bands, 42 irreducible k-points) to 21 s (24 bands, 1,400 irreducible k-points) on 4 vCPUs (AMD EPYC), summing to 46 s.", "Together these used 6.9 vCPU-hours."]}}